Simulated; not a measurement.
{"formula": "LaPdSi3", "space_group": "P2/m", "property": "optical response and colour of a metal", "method": {"name": "r²SCAN", "program": "dft", "known_error": "In our tests on 21 metals, its reflectance near 633 nm missed the measured one by 4 percentage points in the median, but by 19 to 28 in copper, TiN and AuAl₂, and in an earlier test by 38 in VN."}, "notes": ["The spectrum is that of independent particles, without local fields or spin–orbit coupling. The free electrons' damping isn't calculated, but taken as 0.1 eV. The transitions between bands are smeared by 0.1 eV, and their lifetimes, which would smooth peaks and dips, are left out.", "A reflectance is a flat surface's at normal incidence, and the colour is that of its mirror reflection in daylight. They and ε are means over polarisations. The film is free-standing and has that mean ε, and the sunlight is AM1.5G. The sphere is far smaller than the wavelength, and a value for a range is a mean over photon energy.", "r²SCAN misplaces the f levels of La, so the transitions from or to them are unreliable.", "The lowest plasmon is taken as the first energy at which ε₁ rises through zero with an ε₂ under 2, or under 5 if that zero is sharp. The strongest peak of energy loss can lie far higher. Over 8 eV ε₁ often grazes zero, so the plasmon can be many eV wide, and another zero could have counted. Its energy hasn't been tested against measurement."], "caution": "The crystal's structure or ground state is in some doubt; see the notes after the results.", "values": {"unscreened_plasma_energy_of_free_electrons_eV": 3.6, "least_unscreened_plasma_energy_over_polarisations_eV": 2.35, "polarisation_of_plasmon_and_onset": "in the direction in which the crystal conducts best", "lowest_plasmon_eV": 14.8, "interband_onset_eV": null, "reflectance_percent": {"450 nm": 48, "550 nm": 50, "633 nm": 49, "650 nm": 50}, "permittivity_at_633_nm": {"ε1": 3.7, "ε2": 18}, "interband_ε2": {"0.5 eV": 44, "0.75 eV": 33, "1 eV": 26, "1.25 eV": 22, "1.5 eV": 20, "2 eV": 17, "3 eV": 14, "5 eV": 9.3}, "colour_CIELAB": {"L*": 76, "a*": -1, "b*": 1, "C*": 2}, "sunlight_absorbed_by_an_opaque_piece_percent": 47, "daylight_through_a_10_nm_film_percent": 26, "width_of_hyperbolic_range_eV": 0.0, "absorption_of_a_small_sphere_in_water_um2_per_um3": {"400 to 700 nm": 14, "700 to 1350 nm": 5.5}, "mean_interband_ε2_from_800_to_2500_nm": 27}, "structure": {"cell": {"a": 4.191, "b": 4.193, "c": 11.218, "beta": 100.68}, "sites": [["La", "2m", 0.1694, 0, 0.3357], ["Pd", "2n", 0.4179, 0.5, 0.7841], ["Si", "2m", 0.3753, 0, 0.8968], ["Si", "2n", 0.033, 0.5, 0.1057], ["Si", "2n", 0.2793, 0.5, 0.5591]], "relaxed_in": "r²SCAN", "starting_structure": "a calculated one from the Alexandria database"}, "ground_state": {"method": "r²SCAN", "program": "dft", "energy_above_hull_meV_per_atom": 64, "magnetic_order": "none"}, "notes_on_the_results": {"notes": ["The free electrons' plasma energy is 3.60 eV (4.1 along b, 4.0 at 7° from a and 2.4 nearly perpendicular to the ab plane). The plasmon is given for light polarised in the direction in which the crystal conducts best. That polarisation's ε₁ first rises through zero at 1.48 eV, but with an ε₂ of 23 that is too damped to count as a plasmon. The lowest zero that is sharp, or has little loss, is the plasmon at 14.80 eV.", "For light polarised in the direction in which the crystal conducts best, the ε₂ of the transitions between bands is already over 1 at 0.3 eV, the lowest energy that is looked at, so no onset is given. A clear window, in which it stays under 1 just above the plasmon, is looked for only where the plasmon lies under 5 eV.", "At 633 nm, by axis, ε is −0.76 + 20i along b, 1.1 + 18i at 4° from a and 11 + 14i nearly perpendicular to the ab plane. Depending on the polarisation, the reflectance runs from 43 to 55%, a contrast of 12 points.", "The absorption of a small sphere of it in water has no strong, clear peak between 0.5 and 5 eV, but rises to 55 μm² per μm³ by 5 eV. The sphere's plasmon needs ε₁ near −3.5 and a small ε₂.", "From 0.43 eV to 4.48 eV, ε₁ is negative for one polarisation and positive for another, and that is the widest of several such stretches. But to count as hyperbolic it has to be larger in size than ε₂ in both, and no such range is 0.05 eV wide. Within that stretch it comes nearest at 1.04 eV, where ε is −12 + 28i along b and 7.3 + 17i at 21° from c.", "The remaining notes are on the crystal's structure and ground state.", "Another structure of this formula, one from OQMD in space group I4mm, lies 58 meV per atom below the crystal."]}, "run_times": {"this_property": ["r²SCAN single point with independent-particle optics (10 atoms, 324 k-points, 162-point k-mesh for the optics, 133 bands, k·p interpolation between the k-points): 39 s on 16 vCPUs (Intel Xeon)."]}}